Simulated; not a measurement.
{"formula": "YWB4", "space_group": "Pbam", "property": "infrared spectrum", "method": {"name": "r²SCAN, from the harmonic vibrations at Γ and the Born charges", "program": "dft", "known_error": "In our tests of r²SCAN on 200 measured infrared and Raman lines of 41 crystals, half of the frequencies were within 1.6% and nine in ten within 7%, soft ones worst, but no intensity was compared with a measurement."}, "notes": ["By symmetry, the optical modes are 12Ag + 12B1g + 6B2g + 6B3g, seen in Raman spectra alone; 5B1u + 11B2u + 11B3u, seen in infrared spectra alone; and 6Au, seen in neither.", "Only a few kinds of bond are examined in naming a mode's motion, so it may also stretch others.", "The lines are at their harmonic, transverse frequencies. Stability away from Γ wasn't calculated. Intensities are areas, averaged over directions and for a mole of the formula as it's written. A relative one has the largest as 100, and is null where symmetry forbids the line. Brackets give the direction of the field that is absorbed. Only the main shares of the kinetic energy are given.", "The values leave out spin–orbit coupling.", "The remaining notes are on the crystal's structure and ground state.", "In an intermetallic compound, boride, carbide or silicide of a transition metal, the gap in r²SCAN can be too wide as well as too narrow."], "caution": "Some of these results are doubtful; see the notes after them.", "values": {"infrared_active_lines": 27, "strongest_line_cm-1": null}, "structure": {"cell": {"a": 6.03, "b": 11.653, "c": 3.62}, "sites": [["Y", "4g", 0.1272, 0.1494, 0], ["W", "4g", 0.1297, 0.4161, 0], ["B", "4h", 0.024, 0.693, 0.5], ["B", "4h", 0.1136, 0.5472, 0.5], ["B", "4h", 0.1341, 0.9681, 0.5], ["B", "4h", 0.214, 0.8139, 0.5]], "relaxed_in": "r²SCAN", "starting_structure": "a calculated one from the Materials Project"}, "ground_state": {"method": "r²SCAN", "program": "dft", "energy_above_hull_meV_per_atom": 0, "magnetic_order": "none"}, "notes_on_the_results": {"notes": ["In r²SCAN the gap is only 0.29 eV, under the 0.3 eV that we ask of an infrared spectrum. So the spectrum's numbers are only as calculated, and none but the number of lines counts as a value.", "The second strongest line, at 560 cm⁻¹, is 90% as strong as the strongest, so a small error could make them change places.", "The Born charges, as means over directions and each element's atoms, are 4.00 for Y, −3.59 for W and −0.10 for B. A line's dipole needn't follow from the mean Born charges, since their principal values run from 3.21 to 4.96 for Y, from −5.35 to −2.55 for W and from −1.57 to 0.68 for B."]}, "run_times": {"this_property": ["r²SCAN DFPT Γ-point phonons, permittivity and Born charges with their ground state (24 atoms, 162 k-points, 750-point k-mesh for the density and further k-points of its own for the field's response): 3.1 min on 16 vCPUs (AMD EPYC)."]}}